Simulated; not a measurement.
{"what": "the N 1s and Si 2p XPS lines at a defect", "defect": "a dangling bond on N, backed by two Si", "passivant": "H", "place": "0.7 Å into the Si from interface 1, Si(001) under Si₃N₄", "stack": "Si₃N₄ on Si(001)", "model": "The clean cell has 253 atoms and is 11.5 × 11.5 Å in the plane. It repeats 19 Å of Si and 10 Å of amorphous Si₃N₄, with no vacuum. In the plane the Si has r²SCAN's lattice constant (a = 5.444 Å). The film is one small network of about 2.9 g/cm³, which stands in for the glass. 12% of its atoms are H, which its band edges and permittivity leave out. The channel's atoms with one, two and three bonds to N number 1, 6 and 2 at interface 1, and 2, 5 and 3 at interface 2. The cell has one twofold N atom and one fourfold N atom. The cell is one of 48 networks that were annealed by switching bonds under a model of springs, with 18 H atoms on chosen sorts of site. The learned potential PET-MAD relaxed the lowest, and r²SCAN chose among eight for a low energy, a clean gap, a small field in the channel and a usual density. The cell was aged until 47 anneals and pushes with PET-MAD proposed nothing that r²SCAN put 0.01 eV lower. r²SCAN then relaxed its atoms and its period. A real interface has many local structures, and this is only one.", "method": "XPS binding energies by ΔSCF in VASP 6.6.1, with plane waves to 420 eV and PAW potentials, in the screened hybrid HSE06, the meta-GGA r²SCAN and the GGA PBEsol, each self-consistent. A binding energy is the total energy with one core electron taken from one atom, less the ground state's, with the atoms held. The valence electrons relax about the hole. The hole is spherical and has no spin, and the other core electrons are frozen, so there are no multiplets, spin–orbit splittings, satellites or widths. The structures were relaxed beforehand in our DFT code's HSE06. The runs have the one k-point (¼, ¼, ¼). The electron leaves the cell, and the hole's periodic images are removed by this study's own solution of Komsa and Pasquarello's model, with the layers' calculated optical permittivities. That leaves a lone hole at its nearest interface, with the thick layer on each side going on for ever, and with any layer of under 8.5 Å between them as it is. No layer has free carriers. The defect has the lowest form that a search found near its site, from starts that were built by rule or proposed by learned potentials. It's named as it was built, and its bonds show what it became. Only a few of the added and near atoms have a hole. Most near ones were picked for a bond to an added atom or for the largest change of their potential in our DFT code, so they aren't typical. Each charge has the spin that a search for lower electronic states found in our DFT code, and keeps it with the hole. Of the charges that stayed at the defect, those given are up to three that HSE06 has lowest as the Fermi level crosses the gap of Si, with the one at its top, and the neutral one of a bare O vacancy. None under −4 was tried, and those over +4 only for some impurities and added protons. The defect's own images are removed by that model too, with static permittivities, and its cell is lined up with the clean stack at the far atoms. The PAW files are H, N and Si_GW. VASP's warning from BRMIX comes once, as a charged cell's run starts from neutral atoms' densities, and is harmless there. Where mixing didn't settle, a run went on by direct minimisation, and any error from FEXCP is that first try's.", "known_errors": "Against measurements, this study's HSE06 values (r²SCAN's at metals) were off on average by 0.32 eV (28.4%) in 55 shifts of atoms at interfaces or defects (with the right sign in 50 of the 51 of 0.3 eV or more), 0.33 eV (12.1%) in 16 shifts between layers (with the right sign in 16 of the 16 of 0.3 eV or more) and 0.42 eV (42% of a typical shift of 1 eV) in 38 lines counted from another element's or from a metal's Fermi level. Our marks are 25% with nine right signs in ten for each of the first two groups, and 0.5 eV for the third. By those, the first misses. Without GeO₂'s values, whose miss led us to change Ge's PAW file, the first group was 0.29 eV (26.6%) off, and the first misses. 49 more measured values have no calculated one. A measured peak's assignment to a bonding is itself often inferred, and some were measured on another shell, as Ga's and Ge's 3d. Of the shifts in the first two groups, Si's 36 were 0.20 eV (10.8%) off. As a test of the frozen core, HSE06's shifts between gas molecules were set against all-electron ΔSCF in PySCF: N 1s was, on average over 5 shifts, 0.07 eV (2%) off; Si 2p was, on average over 5 shifts, 0.26 eV (12%) too large. In r²SCAN, a cell of twice the area moved six shifts in three clean stacks by up to 0.04 eV (4% of a shift of 1 eV), and a 4 × 4 mesh of k-points by up to 0.01. A shift between two layers includes this model's interface dipole. Its error can only be judged from the band offsets, which have the functional's own error too. In our DFT code's HSE06 its barrier for holes from Si into amorphous Si₃N₄, as a mean over its interfaces, is 0.43 eV (23%) under the median of 5 laboratories' measurements. Over this study's defects the size checks average 0.02, 0.03 and 0.07 eV at charges 0, ±1 and ±2 (about 9, 3 and 6% of the initial-state changes), though far-reaching forms have none. At ±3 and ±4, where few have one, the correction for the defect's images averages 0.4 eV (25%). No higher charge has one, so those are the least sure. ", "notes": ["With the defect in charge +2, 5 bonds beyond the defect's own atoms have formed or broken, so the changes include a rearrangement of the stack."], "conventions": "A shift is positive where the binding energy is higher, and counts from a layer's mean line in the clean stack: N 1s from that of the amorphous Si₃N₄ and Si 2p from that of the Si. A mean line is that of the layer's regular inner atoms, with their mean initial state and the mean screening of up to three of them. A shift's initial-state part is that of the core's Kohn–Sham level in the ground state, and its final-state part is the rest, which comes from how the hole is screened. Each binding energy is calculated as a difference from the same line in a gas, and put on an absolute scale by the measured N 1s at 405.56 eV in NH₃ (as given in Huang, J. Chem. Theory Comput., 20, 7990, 2024) and Si 2p at 107.3 eV in SiH₄ (as given in Ozaki, arXiv:1607.05544, 2016). A shift uses no measured value. The valence edge of Si is its bulk's, at the layer's middle in the clean stack, in each functional's own bands, and a crystal's includes spin–orbit coupling. Its distance from this cell's last filled level is our DFT code's, with r²SCAN's for PBEsol. A measurement from the Fermi level is higher by that level's height over the edge. An IAO charge is an atom's charge in our DFT code's intrinsic atomic orbitals, in HSE06, without the hole. Atoms keep their numbers in the clean stack. A depth counts from the plane that divides two layers, which an interface's own atoms can lie on either side of. Both interfaces are Si(001) under Si₃N₄. Added atoms follow the last. A change is an atom's binding energy with the defect, less its own in the clean stack. Places in Å count from the defect's centre, with z across the layers.", "mean_lines_of_the_clean_stack": [{"line": "Si 2p", "layer": "Si", "inner_atoms": 81, "of_which_a_hole_counts_in_the_mean": 1, "shift_eV": "the zero", "Si 2p binding energy from the valence edge of Si, eV": {"HSE06": 99.15, "r²SCAN": 99.3, "PBEsol": 99.61}, "standard_deviation_of_their_initial_state_shifts_in_PBEsol_eV": 0.13, "slope_of_the_layer's_initial_state_shifts_along_z_in_PBEsol_eV_per_nm": 0.06, "part of the line that is screening by the other layers, in the continuum model, eV": 0.02}, {"line": "Si 2p", "layer": "amorphous Si₃N₄", "inner_atoms": 23, "of_which_a_hole_counts_in_the_mean": 3, "shift_eV": {"HSE06": 2.58, "r²SCAN": 2.67, "PBEsol": 2.37}, "Si 2p binding energy from the valence edge of Si, eV": {"HSE06": 101.73, "r²SCAN": 101.97, "PBEsol": 101.98}, "standard_deviation_of_their_initial_state_shifts_in_PBEsol_eV": 0.36, "slope_of_the_layer's_initial_state_shifts_along_z_in_PBEsol_eV_per_nm": -0.1, "part of the line that is screening by the other layers, in the continuum model, eV": -0.12}, {"line": "N 1s", "layer": "amorphous Si₃N₄", "inner_atoms": 18, "of_which_a_hole_counts_in_the_mean": 3, "shift_eV": "the zero", "N 1s binding energy from the valence edge of Si, eV": {"HSE06": 397.28, "r²SCAN": 397.53, "PBEsol": 397.8}, "standard_deviation_of_their_initial_state_shifts_in_PBEsol_eV": 0.38, "slope_of_the_layer's_initial_state_shifts_along_z_in_PBEsol_eV_per_nm": -0.1, "part of the line that is screening by the other layers, in the continuum model, eV": -0.11}], "the_same_atoms_in_the_clean_stack": [{"atom": "N127", "place": "0.1 Å into the amorphous Si₃N₄ from interface 1", "bonds_angstrom": {"H128": 1.015, "Si183": 1.708, "Si111": 1.737}, "bond_angles_degrees": [112, 114, 129], "iao_charge": -1.02, "N 1s shift, eV": {"HSE06": 0.32, "r²SCAN": 0.33, "PBEsol": 0.26}, "parts_of_PBEsol's_shift_eV": {"initial_state": 0.24, "final_state": 0.02}}, {"atom": "Si102", "place": "2.7 Å into the Si from interface 1", "bonds_angstrom": {"Si94": 2.284, "Si110": 2.312, "Si111": 2.348, "Si95": 2.454}, "iao_charge": -0.09, "Si 2p shift, eV": {"HSE06": -0.1, "r²SCAN": -0.12, "PBEsol": -0.1}, "parts_of_PBEsol's_shift_eV": {"initial_state": -0.18, "final_state": 0.08}}], "with_the_defect": [{"charge": "+2", "net_spin_moment_mu_B": 0, "Fermi levels at which our DFT code's HSE06 has it lowest of the charges that stayed at the defect, in eV over the valence edge of Si where that layer comes nearest, in a gap of 1.13 eV": [0.0, 0.06], "place": "0.1 Å into the amorphous Si₃N₄ from interface 1", "new_bonds_angstrom": {"Si101–N201": 1.76, "N141–Si182": 1.89, "Si183–N218": 1.7}, "broken_bonds_angstrom": {"Si182–N218": 3.05, "Si183–N201": 3.98}, "atoms_with_a_hole": [{"atom": "N127", "which": "0.5 Å from the defect's centre", "place": "0.1 Å into the amorphous Si₃N₄ from interface 1", "bonds_angstrom": {"H128": 1.021, "Si183": 1.699, "Si111": 1.734}, "bond_angles_degrees": [106, 110, 134], "iao_charge": -1.02, "N 1s shift, eV": {"HSE06": 1.07, "r²SCAN": 1.0, "PBEsol": 0.84}, "parts_of_PBEsol's_shift_eV": {"initial_state": 0.92, "final_state": -0.08}, "change_eV": {"HSE06": 0.75, "r²SCAN": 0.67, "PBEsol": 0.59}, "parts_of_PBEsol's_change_eV": {"initial_state": 0.68, "final_state": -0.09}}, {"atom": "Si102", "which": "3.5 Å from the defect's centre", "place": "2.6 Å into the Si from interface 1", "bonds_angstrom": {"Si94": 2.303, "Si110": 2.337, "Si111": 2.344, "Si95": 2.479}, "iao_charge": -0.1, "Si 2p shift, eV": {"HSE06": 0.75, "r²SCAN": 0.54, "PBEsol": 0.43}, "parts_of_PBEsol's_shift_eV": {"initial_state": 0.61, "final_state": -0.18}, "change_eV": {"HSE06": 0.86, "r²SCAN": 0.66, "PBEsol": 0.53}, "parts_of_PBEsol's_change_eV": {"initial_state": 0.8, "final_state": -0.27}}], "near_atoms_angstrom": {"N127": [-0.34, 0.38, 0.07], "H128": [0.34, -0.38, -0.07], "Si183": [-1.66, -0.32, 0.88], "Si111": [-0.19, 1.55, -1.2], "N245": [-1.63, -2.06, 0.72], "H150": [0.27, 1.65, 2.28], "N222": [0.84, -2.73, 0.28], "N231": [-1.75, 0.24, 2.54], "Si107": [1.64, 0.84, -2.56], "N151": [0.02, 3.13, -0.48], "H152": [0.79, 3.07, 0.2], "Si163": [-0.36, -2.74, 1.6], "H144": [0.57, -1.18, 3.14], "N218": [-3.33, -0.47, 0.59], "Si102": [-1.96, 1.19, -2.69], "N143": [-0.19, -1.84, 3.05], "N149": [0.71, 2.16, 3.04], "Si114": [0.25, -3.81, -1.01], "Si161": [2.39, -3.03, 0.99]}, "PBEsol's initial-state changes of the near atoms' lines, with no hole, eV": {"N127 1s": 0.68, "Si183 2p": 0.31, "Si111 2p": 0.63, "N245 1s": 0.06, "N222 1s": 0.25, "N231 1s": 0.72, "Si107 2p": 0.49, "N151 1s": 0.6, "Si163 2p": 0.09, "N218 1s": 0.43, "Si102 2p": 0.8, "N143 1s": 0.54, "N149 1s": 0.72, "Si114 2p": 0.36, "Si161 2p": 0.22}}], "agreement_of_the_functionals_on_the_changes": {"margin": 0.1, "all methods": {"on_each_atom's_sign": {"agree": 2, "disagree": 0}, "on_each_pair's_order": {"agree": 0, "disagree": 0, "too_close_to_tell": 1}}, "r²SCAN against HSE06": {"on_each_atom's_sign": {"agree": 2, "disagree": 0}, "on_each_pair's_order": {"agree": 0, "disagree": 0, "too_close_to_tell": 1}, "mean_difference": -0.14, "mean_absolute_difference_as_percent_of_the_mean_size": 17.4, "mean_absolute_difference_in_changes_between_atoms_as_percent_of_their_mean_size": 109.1}, "PBEsol against HSE06": {"on_each_atom's_sign": {"agree": 2, "disagree": 0}, "on_each_pair's_order": {"agree": 0, "disagree": 0, "too_close_to_tell": 1}, "mean_difference": -0.245, "mean_absolute_difference_as_percent_of_the_mean_size": 30.4, "mean_absolute_difference_in_changes_between_atoms_as_percent_of_their_mean_size": 154.5}}, "median minutes for one hole on 32 CPUs, with each functional starting from the last one's orbitals": {"PBEsol": 2.9, "r²SCAN": 3.9, "HSE06": 14.6}, "run_times": ["single points of the ground state in VASP, in PBEsol, then r²SCAN, then HSE06, 2 runs (253 atoms): 1,359 to 1,777 s each on 32 vCPUs (AMD EPYC).", "single points with a core hole in VASP, in PBEsol, then r²SCAN, then HSE06, 11 runs (253 atoms): 957 to 1,629 s each on 32 vCPUs (AMD EPYC, Intel Xeon)."]}